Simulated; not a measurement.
{"formula": "Ag2BeSiS4", "space_group": "I-4", "property": "point defect", "of": {"defect": "S on Si's site"}, "method": {"name": "r²SCAN supercell at one k-point, searched from several starting structures in PBEsol, corrected for its size, and set against HSE06's band edges", "program": "VASP 6.6.1, with our DFT code for the band edges and the permittivity, and pydefect 0.10.1 for the correction", "known_error": "This sort of defect wasn't checked systematically, but donors' levels deeper than 0.1 eV were 0.4 eV from measured ones on average, and anion vacancies' 0.6 eV; formation energies were 0.5 eV off for Schottky and Frenkel pairs, nearly all in halides, and a like calculation of neutral oxygen vacancies was 0.8 eV off."}, "notes": ["Charges from +2 to −4 were calculated, in a supercell of 48 atoms whose images lie 10.1 Å apart. There, at one mean-value k-point, away from Γ, VASP relaxed 28 defect structures with PBEsol, and then, with r²SCAN, the best at each charge that the defect held. A relaxation stops, often at its first step in the second functional, once it is predicted to gain under 4 meV more in the first or 8 meV in the second, and that gain is counted. One that runs out of steps may have up to 50 meV left. The size correction (after Kumagai and Oba) uses a static permittivity of 8.1 to 8.6 by axis.", "The remaining notes are on the crystal's structure and ground state.", "r²SCAN puts Cu's and Ag's filled d levels too high, so such a compound's gap is typically 0.6 to 1.1 eV too narrow, and can close."], "caution": "Some of these results are doubtful; see the notes after them.", "values": {"host_band_gap_eV": 3.38, "stable_charges": [2, 1, 0, -1, -2, -4], "transition_levels": [{"charges": "+2/+1", "above_valence_band_eV": 0.24, "below_conduction_band_eV": 3.14}, {"charges": "+1/0", "above_valence_band_eV": 0.96, "below_conduction_band_eV": 2.42}, {"charges": "0/-1", "above_valence_band_eV": 1.53, "below_conduction_band_eV": 1.85}, {"charges": "-1/-2", "above_valence_band_eV": 1.89, "below_conduction_band_eV": 1.49}, {"charges": "-2/-4", "above_valence_band_eV": 2.79, "below_conduction_band_eV": 0.59}], "formation_energy_with_fermi_level_at_valence_band_top_eV": {"+2": 1.38, "+1": 1.62, "0": 2.59, "-1": 4.12, "-2": 6.01, "-3": 8.96, "-4": 11.59}, "formation_energy_with_fermi_level_in_mid_gap_eV": 2.43, "growth_for_these_energies": {"favours_the_defect": "most", "chemical_potentials_from_elements_at_0_K_eV": {"S": 0.0, "Si": -2.33}, "in_equilibrium_with": ["elemental S", "solid BeS from the Materials Project", "solid Ag₁₀Si₃S₁₁ from the Materials Project"]}, "opposite_growth": {"chemical_potentials_from_elements_at_0_K_eV": {"S": -0.57, "Si": -1.13}, "in_equilibrium_with": ["elemental Ag", "solid BeS from the Materials Project", "solid SiS₂ from the Materials Project"], "adds_to_formation_energy_eV": 1.77}, "unpaired_electrons": {"+2": 0, "+1": 1, "0": 0, "-1": 1, "-2": 0, "-4": 0}, "capture_of_a_carrier": {"charge_before": 0, "captures": "electron", "zero_phonon_line_eV": 1.85, "relaxation_energy_eV": 0.86, "mean_phonon_energy_meV": null, "huang_rhys_factor": null, "classical_barrier_to_nonradiative_capture_eV": null, "emission_peak_if_radiative_eV": 0.99, "emission_width_at_300_K_eV": 0.52}}, "structure": {"cell": {"a": 5.63, "c": 9.646}, "sites": [["Ag", "2a", 0, 0, 0], ["Ag", "2c", 0, 0.5, 0.25], ["Be", "2b", 0, 0, 0.5], ["Si", "2d", 0, 0.5, 0.75], ["S", "8g", 0.1858, 0.25, 0.6232]], "relaxed_in": "r²SCAN", "starting_structure": "a calculated one from the Alexandria database"}, "ground_state": {"method": "r²SCAN", "program": "our DFT code", "energy_above_hull_meV_per_atom": 0, "magnetic_order": "none"}, "notes_on_the_results": {"notes": ["Aligned by the mean electrostatic potential, HSE06's valence-band top lies 0.54 eV below r²SCAN's, and its conduction-band bottom 0.16 eV above r²SCAN's, whose gap is 2.68 eV with the supercell's settings. Unless it is said below, a deep level stays put while those edges move, so its depth changes by that edge's shift.", "The level (−2/−4) takes more than one electron at once (negative U), and there the charge −3 lies 0.16 eV higher.", "At a charge of +2, it has 4 S at 2.06 to 2.14 Å, where Si had 4 S at 2.14 Å. At a charge of +1, with one unpaired electron and 49% of the atoms' spin on one S, it has 3 S at 2.09 to 2.16 Å, where Si had 4 S at 2.14 Å (of which 1 S is now 2.71 Å away). At a charge of 0, it has 3 S at 2.11 to 2.32 Å, where Si had 4 S at 2.14 Å (of which 1 S is now 2.62 Å away). At a charge of −1, with one unpaired electron and 62% of the atoms' spin on two S, it has 2 S at 2.05 to 2.09 Å, where Si had 4 S at 2.14 Å (of which 2 S are now 2.86 to 2.98 Å away), and lies 0.8 Å off the site, and one Ag atom has moved 1.8 Å towards the defect's site. At a charge of −2, it has 2 S at 2.11 Å, where Si had 4 S at 2.14 Å (of which 2 S are now 2.85 to 3.32 Å away), and lies 1.1 Å off the site, and one Ag atom has moved 1.9 Å towards the defect's site.", "At a charge of 0 the defect can capture an electron from the conduction-band bottom, which frees 1.85 eV. The atoms then rearrange, by 19.5 amu^½ Å in mass-weighted distance, and give 0.86 eV to phonons, so the emission peaks at 0.99 eV. Of that relaxation, 0.14 eV is the correction for the cell's size, mostly for the ions' polarisation beyond it. The motion and its forces are only those within the cell. An atom moves by 1.5 Å or more, so that distance is too long if a like site lies nearer. By the forces that set off that motion, the phonons' mean energy is 31 meV, and so the Huang–Rhys factor is 28. That makes the band 0.38 eV wide at half its height in the cold, and 0.52 eV at 300 K. The two states' parabolas cross 0.28 eV up, which is the classical barrier to capture without light. Any error in HSE06's gap passes into these energies. One pair of parabolas doesn't describe so long a move, so the phonons' energy, the Huang–Rhys factor and the barrier can't be trusted. In our tests in GaN, this method's emission peaks were 0.15 to 0.9 eV too low.", "At a charge of −4 at least one starting structure didn't settle, or rearranged the whole cell, and is left out. That near the valence-band top, and at so high a charge, (+2/+1) may not lie in the gap at all, given the error of the correction for the cell's size.", "With the Fermi level less than 0.48 eV below the conduction-band bottom its energy is below zero, so it would form until it had pushed the Fermi level back.", "The size correction reaches 3.1 eV, so the energy at a charge of −3 and −4 is less sure. The level (+2/+1) lies inside r²SCAN's own valence band, and would leave the gap if it moved with that edge to HSE06's. Its structure at a charge of −4 isn't described here, and may differ by bonds that are broken or made. Only the nearest neighbours are listed, so longer bonds may be left out. HSE06 often makes so wide a gap too narrow, by a few tenths of an eV or, in the widest, by over 2 eV, so levels may lie further from one edge or both than is given, and one just inside the true gap may be missed. The edges' error also passes into the formation energies of charged states, and of those with a shallow or localised carrier."]}, "run_times": {"this_property": ["Our DFT code, r²SCAN single point (8 atoms, 4×4×4 k-mesh): 11 s on 4 vCPUs (AMD EPYC 7R43).", "Our DFT code, HSE06 single point with band energies (8 atoms, 4×4×4 k-mesh, bands at 1 k-point): 13 s on 16 vCPUs (AMD EPYC).", "Our DFT code, r²SCAN single point with band energies (8 atoms, 5×5×5 k-mesh, bands at 4 k-points): 7 s on 4 vCPUs (Intel Xeon 6975P-C).", "Our DFT code, r²SCAN DFPT Γ-point phonons, permittivity and Born charges with their ground state (8 atoms, 5×5×5 k-mesh, further k-points of its own for the field's response): 87 s on 4 vCPUs (Intel Xeon Platinum 8488C).", "pydefect, finite-size charge corrections, 36 runs: 2 to 3 s each on 4 vCPUs, summing to 77 s.", "Its runs, timed or not, include those on the perfect crystal, and any on an element, but not those behind its hull of competing phases."]}}